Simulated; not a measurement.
{"formula": "RuAl3", "space_group": "P4_2/mnm", "property": "electric field gradients and quadrupole couplings", "method": {"name": "r²SCAN", "program": "dft", "known_error": "In our tests on 74 crystals, 83 quadrupole couplings of various elements lay typically 10% from the measured ones, and within 25% four times in five, though small ones can be far off."}, "notes": ["The gradients are for atoms at rest. Vzz is the tensor's principal value of largest size. A coupling is the size of eQVzz/h, for the isotope's tabulated quadrupole moment Q (Stone, IAEA, INDC(NDS)-0833, 2021). A site's number counts its element's sites in the structure's order.", "The remaining notes are on the crystal's structure and ground state.", "In an intermetallic compound, boride, carbide or silicide of a transition metal, the gap in r²SCAN can be too wide as well as too narrow."], "caution": "Some of these results are doubtful; see the notes after them.", "structure": {"cell": {"a": 6.493, "c": 6.549}, "sites": [["Ru", "4f", 0.1578, 0.1578, 0], ["Al", "4c", 0, 0.5, 0], ["Al", "8j", 0.3446, 0.3446, 0.2655]], "relaxed_in": "r²SCAN", "starting_structure": "a calculated one from the Alexandria database"}, "values": {"sites": {"Ru": {"Vzz_1e21_V_per_m2": -2.6, "asymmetry": 0.86, "isotope": "101Ru", "quadrupole_coupling_size_MHz": 28.9, "highest_NQR_line_MHz": 7.81}, "Al1": {"Vzz_1e21_V_per_m2": -7.86, "asymmetry": 0.11, "Vzz_axis": "at right angles to c (towards a neighbouring Ru)", "isotope": "27Al", "quadrupole_coupling_size_MHz": 27.9, "highest_NQR_line_MHz": 8.34}, "Al2": {"Vzz_1e21_V_per_m2": -5.81, "asymmetry": 0.95, "Vzz_axis": "towards a neighbouring Ru", "isotope": "27Al", "quadrupole_coupling_size_MHz": 20.6, "highest_NQR_line_MHz": 5.49}}}, "ground_state": {"method": "r²SCAN", "program": "dft", "energy_above_hull_meV_per_atom": 79, "magnetic_order": "none"}, "notes_on_the_results": {"notes": ["By Löwdin's projections, Al1's p orbital along the axis of Vzz holds 0.87 electrons, and the two across it 0.51 each on average; Al2's p orbital along the axis of Vzz holds 0.86 electrons, and the two across it 0.59 each on average. These counts move charge from anions to cations, so they compare only between sites with like neighbours, and to about 0.03 electron. In our tests such counts followed large changes of a gradient, but not always those of about 10%.", "Where the asymmetry is near 1, Vzz's sign and axis say little."]}, "run_times": {"this_property": ["r²SCAN single point with electric field gradients (16 atoms, 128 k-points): 11 s on 4 vCPUs (AMD EPYC).", "r²SCAN single point (16 atoms, 128 k-points): 12 s on 4 vCPUs (AMD EPYC).", "Together these used 92 vCPU-seconds."]}}